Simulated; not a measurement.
{"formula": "Ti3CNS", "space_group": "P-3m1", "property": "Bader charges", "method": {"name": "r²SCAN, with Bader's analysis of the density", "program": "our DFT code", "known_error": "In our tests on over 100 crystals, our DFT code's and VASP's mean charges of an element differed by 0.01 e in the median, and by about 0.3 e at most, in perchlorates, where our DFT code's match a calculation with all the electrons."}, "notes": ["Sites are numbered by element in the order of the structure's list, and are given only where an element's atoms differ by 0.05 e or more.", "A Bader charge is not an oxidation state: in a salt it's usually smaller, and in an alloy it also counts how the atoms share the space.", "Our own script averages the atoms' charges, and gives any maximum of the density on a bond between two like atoms of a non-metal or metalloid to those atoms.", "Electrons between the atoms, as in an electride, count as an atom's unless the density has a maximum there."], "structure": {"cell": {"a": 3.127, "c": 16.164}, "sites": [["Ti", "1a", 0, 0, 0], ["Ti", "1b", 0, 0, 0.5], ["Ti", "2d", "1/3", "2/3", 0.1431], ["Ti", "2d", "1/3", "2/3", 0.3556], ["C", "2d", "1/3", "2/3", 0.5785], ["N", "2d", "1/3", "2/3", 0.9263], ["S", "2c", 0, 0, 0.2474]], "relaxed_in": "r²SCAN", "starting_structure": "a calculated one from the Open Quantum Materials Database"}, "values": {"mean_charges_e": {"Ti": 1.7, "C": -1.93, "N": -1.87, "S": -1.31}, "charges_of_unlike_sites_e": {"Ti1": 1.81, "Ti2": 1.74, "Ti3": 1.66, "Ti4": 1.67}, "mean_basin_volumes_Å3": {"Ti": 8.4, "C": 12.9, "N": 12.0, "S": 18.5}}, "ground_state": {"method": "r²SCAN", "program": "our DFT code", "energy_above_hull_meV_per_atom": 83, "magnetic_order": "none"}, "run_times": {"this_property": ["Our DFT code, r²SCAN single point with Bader charges (12 atoms, 729 k-points): 52 s on 4 vCPUs (Intel Xeon)."]}}